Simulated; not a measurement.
{"formula": "SrGa2Sn4", "space_group": "Cmmm", "property": "relaxed structure and formation energy", "method": {"name": "r²SCAN", "program": "dft", "known_error": "On layered and molecular crystals in our tests, it missed measured formation enthalpies by 0.09 eV per atom on average, and without dispersion forces made volumes 4% too large. Its competing phases and elements may have used any of our builds. Put on one zero, their energies agreed within 0.13 meV per atom in nine of ten, but about one magnetic run in fifty ended in another state."}, "notes": ["The values with spin–orbit coupling rest on a further run, with no atom moved. All the others leave it out.", "The hull is built from a list of measured and predicted phases of these elements, in the same method. Most of those were relaxed by a learned potential and then loosely by DFT, which in a few left the potential's cell as it was.", "The states at the Fermi level are averaged over about 0.1 eV.", "A label such as Sn1 counts that element's sites, in the structure's order.", "The formation energy is relative to fcc Sr (ferromagnetic in r²SCAN, unlike the real metal; the moments lower that metal by about 8 meV per Sr atom), α-Ga and grey Sn.", "Our list of phases has no other structure of this formula, so none was compared.", "r²SCAN puts grey tin, the reference for Sn, about 0.1 eV per atom too far below white tin, the metal (against the real difference in Mehl et al., arXiv:2010.07168). So a metal's formation energy can be about 0.1 eV too high for each Sn atom, as our fit to measured intermetallics also finds, with a wide scatter. That changes its energy above the hull only where elemental Sn is a competing phase."], "caution": "Some of these results are doubtful; see the notes after them.", "values": {"formation_energy_eV_per_atom": -0.14, "energy_above_hull_meV_per_atom": 161, "cohesive_energy_eV_per_atom": 3.07, "band_gap_eV": 0.0, "states_at_fermi_level_per_eV_per_atom": 0.39, "unenhanced_sommerfeld_coefficient_mJ_per_K2_per_mol_of_atoms": 0.92, "density_g_per_cm3": 6.06, "volume_Å3_per_atom": 27.47, "magnetic_order": "none", "formation_energy_with_spin_orbit_eV_per_atom": -0.138, "band_gap_with_spin_orbit_eV": 0.0, "states_at_fermi_level_with_spin_orbit_per_eV_per_atom": 0.39, "dimensions_of_bonding": 2, "is_polar": false, "nearest_neighbours_Å": {"Ga–Ga": 2.53, "Ga–Sn": 2.9, "Sr–Ga": 3.4}, "neighbours": {"Sr": "8 Ga at 3.40 Å and 8 Sn (4 at 3.83 and 4 at 3.86 Å)", "Ga": "1 Ga at 2.53 Å, 4 Sn (2 at 2.90 and 2 at 2.92 Å) and 4 Sr at 3.40 Å", "Sn1": "2 Ga at 2.90 Å, 4 Sn at 3.15 Å and 2 Sr at 3.83 Å", "Sn2": "2 Ga at 2.92 Å, 4 Sn at 3.15 Å and 2 Sr at 3.86 Å"}, "lowest_mixture_of_other_formulas": [{"formula": "Sn", "share_of_atoms": 0.429}, {"formula": "SrGa4", "space_group": "I4/mmm", "share_of_atoms": 0.357, "formation_energy_eV_per_atom": -0.479, "structure_is_from": "the Materials Project"}, {"formula": "SrSn2", "space_group": "P6_3mc", "share_of_atoms": 0.214, "formation_energy_eV_per_atom": -0.604, "structure_is_by_analogy": true}], "energy_above_that_mixture_meV_per_atom": 161}, "structure": {"cell": {"a": 4.458, "b": 19.333, "c": 4.461}, "sites": [["Sr", "2a", 0, 0, 0], ["Ga", "4j", 0, 0.4345, 0.5], ["Sn", "4i", 0, 0.3391, 0], ["Sn", "4j", 0, 0.1629, 0.5]], "relaxed_in": "r²SCAN", "before_relaxation": {"source": "a calculated one from the Alexandria database", "space_group": "Cmmm", "cell": {"a": 4.702, "b": 17.869, "c": 4.546}, "sites": [["Sr", "2a", 0, 0, 0], ["Ga", "4j", 0, 0.4292, 0.5], ["Sn", "4i", 0, 0.327, 0], ["Sn", "4j", 0, 0.1709, 0.5]]}}, "notes_on_the_results": {"notes": ["DFT reaches this structure both by itself and after a learned potential has taken the relaxation's first steps. No distortion of lower symmetry was looked for, except any that an order of spins or orbitals brings, so the crystal may be unstable against one.", "In a separate calculation of its elastic constants at 0 K, a strain lowered the structure's energy, so it came out mechanically unstable. These values are for it undistorted.", "The strongest bonds, judged by their lengths, form layers, and the shortest contact between those is Sn–Sn at 4.04 Å.", "No moments survive from a start with parallel spins."]}, "run_times": {"relaxation_and_ground_state": ["The learned potential PET-MAD, first guess at the structure, which DFT may not use (7 atoms): 12 s on 4 vCPUs (AMD EPYC).", "r²SCAN single point, 6 runs (7 atoms): from 10 s (160 k-points, light settings) to 24 s (160 k-points, spin-polarised, light settings) on 4 vCPUs (Intel Xeon), summing to 90 s.", "r²SCAN relaxation, 4 runs (7 atoms): from 14 s (216 k-points, 8 steps) to 34 s (560 k-points, 8 steps) on 16 vCPUs (Intel Xeon), summing to 1.7 min.", "r²SCAN relaxation, 3 runs (7 atoms, 72 k-points): from 12 s (10 steps) to 17 s (3 steps) on 4 vCPUs, summing to 42 s.", "r²SCAN single point with band energies (7 atoms, 280 k-points, bands at 238 k-points): 15 s on 16 vCPUs (Intel Xeon).", "r²SCAN single point with density of states (7 atoms, 100 k-points, 800-point k-mesh for the density of states): 25 s on 4 vCPUs (Intel Xeon).", "r²SCAN+SOC single point with density of states (7 atoms, 100 k-points, 800-point k-mesh for the density of states): 55 s on 16 vCPUs (Intel Xeon).", "Together these used 58 vCPU-minutes."]}}